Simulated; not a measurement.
{"formula": "La3Au3Bi4", "space_group": "I-43d", "property": "point defect", "of": {"defect": "La vacancy"}, "method": {"name": "r²SCAN+rVV10 supercell at one k-point, searched from several starting structures in PBEsol, corrected for its size, and set against HSE06's band edges", "program": "VASP 6.6.1, with our DFT code for the band edges and the permittivity, and pydefect 0.10.1 for the correction"}, "notes": ["Charges from +3 to −3 were calculated, in a supercell of 60 atoms whose images lie 10.3 Å apart. There, at one mean-value k-point, away from Γ, VASP relaxed 42 defect structures with PBEsol, and then, with r²SCAN+rVV10, the best at each charge that the defect held. A relaxation stops, often at its first step in the second functional, once it is predicted to gain under 4 meV more in the first or 8 meV in the second, and that gain is counted. One that runs out of steps may have up to 50 meV left. The size correction (after Kumagai and Oba) uses a static permittivity of 34.", "The remaining notes are on the crystal's structure and ground state.", "The ground state's band edges weren't searched for again with spin–orbit coupling, so its gap with that may be too wide. The ground state's two gaps alone don't show whether spin–orbit coupling has inverted the bands.", "Without spin–orbit coupling, the gap in r²SCAN+rVV10 of a compound of Pb, Bi or Po can be far wider than the real one, as it is in PbTe and Bi₂Te₃.", "With spin–orbit coupling a gap in r²SCAN+rVV10 is usually too narrow, unless the bands are inverted, so it needn't be nearer the real one than the gap without."], "caution": "Some of these results are doubtful; see the notes after them.", "structure": {"cell": {"a": 10.334}, "sites": [["La", "12a", 0.375, 0, 0.25], ["Au", "12b", 0.875, 0, 0.25], ["Bi", "16c", 0.0874, 0.0874, 0.0874]], "relaxed_in": "r²SCAN+rVV10", "starting_structure": "a calculated one from the Materials Project"}, "values": {"host_band_gap_eV": 0.77, "stable_charges": [0, -1, -2, -3], "transition_levels": [{"charges": "0/-1", "above_valence_band_eV": 0.15, "below_conduction_band_eV": 0.62, "kind": "probably a shallow acceptor"}, {"charges": "-1/-2", "above_valence_band_eV": 0.31, "below_conduction_band_eV": 0.46}, {"charges": "-2/-3", "above_valence_band_eV": 0.31, "below_conduction_band_eV": 0.46}], "formation_energy_with_fermi_level_at_valence_band_top_eV": {"0": 2.23, "-1": 2.38, "-2": 2.69, "-3": 3.0}, "formation_energy_with_fermi_level_in_mid_gap_eV": 1.84, "growth_for_these_energies": {"favours_the_defect": "most", "chemical_potentials_from_elements_at_0_K_eV": {"La": -3.12}, "in_equilibrium_with": ["elemental Bi", "solid LaAu₆ (structure by analogy)"]}, "opposite_growth": {"chemical_potentials_from_elements_at_0_K_eV": {"La": -1.99}, "in_equilibrium_with": ["solid LaBi from the Materials Project", "solid LaAu₃ from our own calculations"], "adds_to_formation_energy_eV": 1.13}, "unpaired_electrons": {"0": 1, "-1": 0, "-2": 1, "-3": 0}}, "ground_state": {"method": "r²SCAN+rVV10", "program": "our DFT code", "energy_above_hull_meV_per_atom": 0, "magnetic_order": "none"}, "notes_on_the_results": {"notes": ["Aligned by the mean electrostatic potential, HSE06's valence-band top lies 0.11 eV below r²SCAN+rVV10's, and its conduction-band bottom 0.09 eV above r²SCAN+rVV10's, whose gap is 0.58 eV with the supercell's settings. These values leave out spin–orbit coupling, which narrows the ground state's gap by 0.20 eV. Unless it is said below, a deep level stays put while those edges move, so its depth changes by that edge's shift.", "At a charge of 0 and −2 the hole has a wide orbital made of the band's own states, so that hole's energy is counted from the valence-band top, and moves with it from r²SCAN to HSE06.", "At a charge of −3, its 4 nearest Au (at first 3.16 Å away) move by under 0.05 Å on average, and its 8 nearest Bi (at first 3.53 to 3.62 Å away) move about 0.05 Å inwards. At a charge of −2, with one unpaired electron, its 4 nearest Au (at first 3.16 Å away) move by under 0.05 Å on average, and its 8 nearest Bi (at first 3.53 to 3.62 Å away) move about 0.05 Å inwards. At a charge of −1, one Bi atom nearby moves 1.0 Å towards the site, and then has 3 Au at 2.78 to 2.89 Å and 2 La at 3.32 to 3.37 Å. At a charge of 0, with one unpaired electron and 36% of the atoms' spin on four Bi and one La, one Bi atom nearby moves 1.0 Å towards the site, and then has 3 Au at 2.79 to 2.90 Å and 2 La at 3.33 to 3.38 Å.", "The following capture's numbers are only for information, and aren't settled, since a carrier has a wide orbital, which so small a cell confines. At a charge of −2 the defect can capture an electron from the conduction-band bottom, which frees 0.46 eV. The atoms then move, by 2.0 amu^½ Å in mass-weighted distance, and give 0.02 eV to phonons, so the emission peaks at 0.44 eV. They relax too little within the cell for the phonons' energy to be told from noise, but by a classical estimate the band is 0.07 eV wide at half its height at 300 K. As it came, that energy is 10 meV, for a Huang–Rhys factor of 1.8, which is only for information. The two states' parabolas cross 2.6 eV up, which is the classical barrier to capture without light. Any error in HSE06's gap passes into these energies.", "At a charge of −1 or above, the vacancy's holes can bond the anions around it in many ways. So further starting structures brought those anions together, or moved one towards the empty site. The most promising new structures, if any, were also relaxed in r²SCAN+rVV10, and count where it finds them clearly lower. A still lower one isn't ruled out. Much of the conduction-band bottom lies on La, whose 4f levels r²SCAN+rVV10 misplaces, so the defect's levels are less sure than usual.", "These further numbers aren't settled. A state at a charge of +1 isn't counted, since a carrier is too loosely held for this method to be trusted on its energy. If it is counted, then by r²SCAN+rVV10's own states, at +3, +2, +1, 0, −1, −2 and −3, (+1/0) lies 0.08 eV above the valence-band top. A carrier in a wide orbital is counted from its band edge there, and moves with it from r²SCAN to HSE06. The energy of so spread a hole depends on the cell. At its one k-point, the perfect crystal's highest filled level lies 0.10 eV below the valence-band top.", "The level (0/−1) is probably shallow, since nearly all of its depth is the correction for the cell's size. The charges −1 and −2 are stable by 0.08 eV at most, which is within this method's error, so they may not all be stable. Only the nearest neighbours are listed, so longer bonds may be left out."], "on_the_method": {"known_error": "This sort of defect wasn't checked systematically, but donors' levels deeper than 0.1 eV were 0.4 eV from measured ones on average, and anion vacancies' 0.6 eV; formation energies were 0.5 eV off for Schottky and Frenkel pairs, nearly all in halides, and a like calculation of neutral oxygen vacancies was 0.8 eV off."}}, "run_times": {"this_property": ["Our DFT code, r²SCAN single point, 2 runs (20 atoms): 20 s (3×3×3 k-mesh) and 44 s (5×5×5 k-mesh) on 4 vCPUs (AMD EPYC).", "Our DFT code, r²SCAN single point with band energies, 2 runs (20 atoms, 4×4×4 k-mesh): 18 s (bands at 20 k-points) and 32 s (bands at 28 k-points) on 16 vCPUs (AMD EPYC).", "Our DFT code, r²SCAN single point with band energies (20 atoms, 4×4×4 k-mesh, bands at 12 k-points): 56 s on 4 vCPUs (AMD EPYC).", "Our DFT code, HSE06 single point with band energies (20 atoms, 3×3×3 k-mesh, bands at 3 k-points): 4.8 min on 16 vCPUs (AMD EPYC).", "Our DFT code, r²SCAN single point with band energies (20 atoms, 32 k-points, bands at 4 k-points): 32 s on 4 vCPUs (AMD EPYC).", "Our DFT code, r²SCAN DFPT Γ-point phonons, permittivity and Born charges with their ground state (20 atoms, 5×5×5 k-mesh, further k-points of its own for the field's response): 5.3 min on 16 vCPUs (AMD EPYC).", "pydefect, finite-size charge corrections, 51 runs: 2 to 3 s each on 4 vCPUs (AMD EPYC), summing to 2.2 min.", "Its runs, timed or not, include those on the perfect crystal, and any on an element, but not those behind its hull of competing phases."]}}